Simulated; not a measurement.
{"formula": "Y6Zn5Si", "space_group": "Cmmm", "property": "optical response and colour of a metal", "method": {"name": "r²SCAN", "program": "dft", "known_error": "In our tests on 21 metals, its reflectance near 633 nm missed the measured one by 4 percentage points in the median, but by 19 to 28 in copper, TiN and AuAl₂, and in an earlier test by 38 in VN."}, "notes": ["The spectrum is that of independent particles, without local fields or spin–orbit coupling. The free electrons' damping isn't calculated, but taken as 0.1 eV. The transitions between bands are smeared by 0.1 eV, and their lifetimes, which would smooth peaks and dips, are left out.", "A reflectance is a flat surface's at normal incidence, and the colour is that of its mirror reflection in daylight. They and ε are means over polarisations. The film is free-standing and has that mean ε, and the sunlight is AM1.5G. The sphere is far smaller than the wavelength, and a value for a range is a mean over photon energy.", "The lowest plasmon is taken as the first energy at which ε₁ rises through zero with an ε₂ under 2, or under 5 if that zero is sharp. The strongest peak of energy loss can lie far higher. Over 8 eV ε₁ often grazes zero, so the plasmon can be many eV wide, and another zero could have counted. Its energy hasn't been tested against measurement."], "structure": {"cell": {"a": 5.016, "b": 15.139, "c": 7.073}, "sites": [["Y", "4k", 0, 0, 0.2553], ["Y", "8n", 0, 0.3355, 0.2503], ["Zn", "2b", 0.5, 0, 0], ["Zn", "4i", 0, 0.1675, 0], ["Zn", "4j", 0, 0.1776, 0.5], ["Si", "2c", 0.5, 0, 0.5]], "relaxed_in": "r²SCAN", "starting_structure": "a guess, made by putting other elements into a known structure and scaling its cell"}, "values": {"unscreened_plasma_energy_of_free_electrons_eV": 2.85, "least_unscreened_plasma_energy_over_polarisations_eV": 2.47, "polarisation_of_plasmon_and_onset": "along c", "lowest_plasmon_eV": 13.2, "interband_onset_eV": null, "reflectance_percent": {"450 nm": 52, "550 nm": 53, "633 nm": 54, "650 nm": 54}, "permittivity_at_633_nm": {"ε1": 1.4, "ε2": 22}, "interband_ε2": {"0.5 eV": 33, "0.75 eV": 14, "1 eV": 15, "1.25 eV": 22, "1.5 eV": 26, "2 eV": 22, "3 eV": 13, "5 eV": 5.0}, "colour_CIELAB": {"L*": 78, "a*": 1, "b*": 1, "C*": 1}, "sunlight_absorbed_by_an_opaque_piece_percent": 46, "daylight_through_a_10_nm_film_percent": 23, "width_of_hyperbolic_range_eV": 0.0, "absorption_of_a_small_sphere_in_water_um2_per_um3": {"400 to 700 nm": 15, "700 to 1350 nm": 4.6}, "mean_interband_ε2_from_800_to_2500_nm": 20}, "ground_state": {"method": "r²SCAN", "program": "dft", "energy_above_hull_meV_per_atom": 42, "magnetic_order": "none"}, "notes_on_the_results": {"notes": ["The free electrons' plasma energy is 2.85 eV (3.0 along a, 2.5 along b and 3.0 along c). The plasmon is given for light polarised along c, where the crystal conducts best. That polarisation's ε₁ first rises through zero at 0.77 eV, but with an ε₂ of 12 that is too damped to count as a plasmon. The lowest zero that is sharp, or has little loss, is the plasmon at 13.20 eV.", "Up to 8 eV, the mean ε₂ of the transitions between bands has local peaks of 27 at 1.6 eV and 6.3 at 6.5 eV. For light polarised along c, the ε₂ of the transitions between bands is already over 1 at 0.3 eV, the lowest energy that is looked at, so no onset is given. A clear window, in which it stays under 1 just above the plasmon, is looked for only where the plasmon lies under 5 eV.", "The absorption of a small sphere of it in water has no strong, clear peak between 0.5 and 5 eV, but rises to 101 μm² per μm³ by 5 eV. The sphere's plasmon needs ε₁ near −3.5 and a small ε₂.", "From 2.04 eV to 2.37 eV, ε₁ is negative for one polarisation and positive for another, and that is the widest of several such stretches. But to count as hyperbolic it has to be larger in size than ε₂ in both, and no such range is 0.05 eV wide. Within that stretch it comes nearest at 2.24 eV, where ε is −0.61 + 17i along a, −1.3 + 19i along b and 1.4 + 21i along c."]}, "run_times": {"this_property": ["r²SCAN single point with independent-particle optics (12 atoms, 216 k-points, 108-point k-mesh for the optics, 173 bands, k·p interpolation between the k-points): 99 s on 4 vCPUs (AMD EPYC)."]}}